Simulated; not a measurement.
{"material": "amorphous Sc₀.₉Ba₀.₁O₁.₄₅ on 4H-SiC", "family": "amorphous insulators on GaN and silicon carbide", "design": {"channel": "4H-SiC", "host": "Sc", "guest": "Ba", "share": 0.1, "nitrogen": 0}, "what": "one cell of amorphous Sc₀.₉Ba₀.₁O₁.₄₅", "formula": "Ba4Sc38O61", "method": "Quenched from the melt with the learned potential PET-MAD, which also gave the vibrations, and relaxed with its cell in r²SCAN (our DFT code). The gap with vibrations is from one snapshot, so its difference from the gap at rest is noisy. A gap is at Γ. It passes over one filled level for every 20 anions, and up to as many empty ones that are spread over fewer than ten atoms. Our DFT code is version 0.2.0, and VASP is version 6.6.1, in our patched build r10. PET-MAD gives forces in two ways, as the gradient of its energy and by a quicker direct prediction, which needn't agree with it. This cell was quenched with the gradient, and the glasses in the method's own check against measurements with the direct forces. The optical permittivity is from r²SCAN in VASP.", "check_against_measurements": {"summary": "Barriers for holes were compared with 18 photoemission values from three groups, mostly of simple oxides on GaN. A change of insulator within one group's values was 0.63 eV off, against 1.03 eV for predicting no change, but among the metal oxides alone it was hardly better than predicting no change. Barriers for electrons failed the same check (1.6 eV off, no better than no change), and oxynitrides, the interface's own dipole and the other properties are unchecked.", "properties": {"barrier for holes": {"bar": "missed, with an error in a change of 0.63 eV, where 0.5 was allowed and predicting no change gives 1.03", "least_change_taken_as_resolved": "0.65 eV"}}, "failed": {"barrier for electrons": "an error in a change of 1.63 eV, against a bar of 0.50 and 1.60 for predicting no change"}}, "known_limit": "Against 12 measured cases on GaN and SiC, ten of this method's conduction edges were within about 0.8 eV, as often high as low. MgO's was about 3 eV too low, and that of an oxide of Al and Ti 1.5 eV too high. So a change in the barrier for electrons between insulators was no better than predicting none.", "caveats": ["By our own rule, a cell is partly crystallised if its cations' strongest Bragg peak is over half a perfect crystal's. Glassy ones have 0.15 to 0.4 of it, and some lie between.", "The hybrid's gaps of these glasses can miss those of real films by about 2 eV either way. Silica's is 9.9 eV against a measured 8.9 (Afanas'ev and Stesmans, 2000), and MgO's barriers on GaN are 2.3 eV for holes and 0.1 for electrons, against a measured 1.2 and 2.8 (Supardan and colleagues, 2019)."], "quench_ps": 14.4, "partly_crystallised": false, "density_g_cm3": 3.998, "optical_permittivity_zz": 4.158, "gap_ev": {"r2scan": 4.204, "hse06": 5.374, "dielectric_dependent_pbe0": 6.043, "dielectric_dependent_pbe0_with_vibrations": 5.716}, "cations": {"Ba": {"anions_around": 7.0, "median_bond_angstrom": 2.726}, "Sc": {"anions_around": 5.842, "median_bond_angstrom": 2.116}}, "largest_force_left_ev_angstrom": 0.042, "structure_from_learned_potential": {"lattice_angstrom": [[11.034, 0.0, 0.0], [0.0, 11.034, 0.0], [0.0, 0.0, 11.034]], "sites_fractional": [["Ba", 0.0417, 0.357, 0.5603], ["O", 0.368, 0.0581, 0.6709], ["Sc", 0.4764, 0.1088, 0.8067], ["Sc", 0.3797, 0.7996, 0.5057], ["Sc", 0.782, 0.0582, 0.7881], ["Sc", 0.8916, 0.8602, 0.2493], ["O", 0.8159, 0.4186, 0.7325], ["O", 0.1801, 0.5313, 0.683], ["O", 0.3002, 0.435, 0.9181], ["O", 0.9366, 0.6863, 0.7537], ["O", 0.642, 0.9943, 0.8934], ["O", 0.3086, 0.8945, 0.1767], ["Sc", 0.2257, 0.359, 0.2831], ["O", 0.4484, 0.7458, 0.7466], ["Sc", 0.9195, 0.0416, 0.5417], ["O", 0.3775, 0.671, 0.0004], ["O", 0.8435, 0.1778, 0.9294], ["Sc", 0.8268, 0.7722, 0.627], ["O", 0.959, 0.4641, 0.9131], ["Sc", 0.1361, 0.4912, 0.849], ["Ba", 0.6782, 0.2962, 0.0425], ["Sc", 0.3461, 0.4524, 0.5751], ["Sc", 0.908, 0.3649, 0.2618], ["O", 0.4767, 0.3946, 0.4282], ["O", 0.9867, 0.8587, 0.5638], ["O", 0.2868, 0.1845, 0.3039], ["Sc", 0.4508, 0.7541, 0.1552], ["O", 0.1882, 0.8844, 0.9727], ["O", 0.7214, 0.6643, 0.5078], ["Sc", 0.8508, 0.5868, 0.3928], ["Sc", 0.12, 0.9045, 0.4413], ["Sc", 0.3095, 0.0149, 0.0313], ["O", 0.5014, 0.4815, 0.6918], ["Sc", 0.9189, 0.3005, 0.8221], ["Sc", 0.9339, 0.0475, 0.036], ["Sc", 0.7773, 0.1039, 0.2984], ["O", 0.3002, 0.9522, 0.4293], ["O", 0.4667, 0.0873, 0.1279], ["O", 0.6069, 0.7845, 0.0349], ["Sc", 0.1615, 0.7927, 0.1334], ["Sc", 0.3093, 0.1266, 0.5165], ["O", 0.1232, 0.6368, 0.9974], ["Sc", 0.0895, 0.6933, 0.6371], ["O", 0.9998, 0.5386, 0.2639], ["O", 0.5582, 0.8488, 0.5333], ["Sc", 0.9715, 0.548, 0.0752], ["O", 0.8324, 0.4121, 0.413], ["O", 0.2011, 0.7447, 0.5005], ["O", 0.2437, 0.4883, 0.411], ["O", 0.9285, 0.9552, 0.8721], ["Sc", 0.4151, 0.9989, 0.2897], ["Sc", 0.0803, 0.1378, 0.2601], ["O", 0.3117, 0.1487, 0.9101], ["O", 0.3858, 0.413, 0.1997], ["O", 0.9896, 0.8702, 0.0922], ["Sc", 0.8079, 0.5693, 0.8376], ["Sc", 0.6354, 0.0184, 0.5355], ["Sc", 0.2861, 0.5309, 0.0794], ["O", 0.2734, 0.2921, 0.5766], ["O", 0.4267, 0.617, 0.5194], ["O", 0.9099, 0.1914, 0.192], ["Sc", 0.487, 0.448, 0.8644], ["Sc", 0.3086, 0.7804, 0.8688], ["O", 0.9182, 0.1605, 0.6911], ["O", 0.5562, 0.6098, 0.2128], ["O", 0.6251, 0.1199, 0.6871], ["O", 0.0631, 0.2952, 0.341], ["O", 0.5587, 0.8973, 0.2348], ["O", 0.1218, 0.1186, 0.0761], ["Sc", 0.5797, 0.8202, 0.8592], ["O", 0.7802, 0.1388, 0.4757], ["Sc", 0.2023, 0.269, 0.9811], ["Ba", 0.143, 0.049, 0.7618], ["O", 0.4228, 0.9235, 0.916], ["Sc", 0.4242, 0.5555, 0.3375], ["O", 0.1042, 0.3015, 0.8331], ["Sc", 0.7014, 0.623, 0.0982], ["O", 0.4953, 0.1124, 0.4238], ["O", 0.8124, 0.467, 0.1381], ["O", 0.5251, 0.2794, 0.8656], ["Sc", 0.5614, 0.651, 0.6369], ["O", 0.656, 0.2342, 0.2617], ["O", 0.7841, 0.994, 0.1391], ["Sc", 0.13, 0.6278, 0.3651], ["O", 0.7813, 0.9462, 0.6415], ["O", 0.8603, 0.6709, 0.9947], ["O", 0.4385, 0.7511, 0.3445], ["O", 0.1544, 0.7922, 0.7716], ["Sc", 0.0059, 0.794, 0.9076], ["O", 0.7503, 0.9256, 0.3822], ["O", 0.9922, 0.6077, 0.4998], ["Ba", 0.6694, 0.3297, 0.5708], ["O", 0.0665, 0.7912, 0.298], ["O", 0.1501, 0.3965, 0.1121], ["Sc", 0.6345, 0.7835, 0.3673], ["O", 0.6438, 0.5219, 0.9432], ["O", 0.9777, 0.01, 0.3412], ["O", 0.1142, 0.0758, 0.5274], ["Sc", 0.6121, 0.9716, 0.0789], ["O", 0.7856, 0.7099, 0.2615], ["O", 0.6964, 0.7117, 0.7561], ["Sc", 0.4843, 0.2625, 0.3052], ["O", 0.2622, 0.6455, 0.2204]]}, "structure_after_r2scan": {"lattice_angstrom": [[10.733, 0.137, 0.037], [0.137, 11.094, -0.051], [0.037, -0.051, 11.281]], "sites_fractional": [["Ba", 0.0413, 0.3589, 0.5592], ["O", 0.3706, 0.0563, 0.6688], ["Sc", 0.477, 0.1059, 0.8087], ["Sc", 0.3806, 0.8013, 0.4965], ["Sc", 0.7823, 0.0568, 0.7908], ["Sc", 0.8887, 0.8607, 0.2477], ["O", 0.8265, 0.4217, 0.7288], ["O", 0.1857, 0.5293, 0.6815], ["O", 0.3047, 0.4366, 0.9207], ["O", 0.9437, 0.6833, 0.7554], ["O", 0.6405, 0.9929, 0.894], ["O", 0.3034, 0.8981, 0.1763], ["Sc", 0.2153, 0.3645, 0.2791], ["O", 0.4525, 0.7357, 0.7571], ["Sc", 0.9185, 0.044, 0.5474], ["O", 0.3725, 0.6767, 0.0095], ["O", 0.8443, 0.178, 0.9298], ["Sc", 0.8304, 0.7716, 0.6279], ["O", 0.9607, 0.4606, 0.9156], ["Sc", 0.1385, 0.4915, 0.8461], ["Ba", 0.6719, 0.2925, 0.0487], ["Sc", 0.3489, 0.4558, 0.5722], ["Sc", 0.8973, 0.3631, 0.2648], ["O", 0.4876, 0.4036, 0.4314], ["O", 0.9911, 0.8617, 0.5677], ["O", 0.2836, 0.1859, 0.2956], ["Sc", 0.4517, 0.7545, 0.1591], ["O", 0.1827, 0.8807, 0.9738], ["O", 0.721, 0.6723, 0.5088], ["Sc", 0.8476, 0.5889, 0.3938], ["Sc", 0.1169, 0.9056, 0.4379], ["Sc", 0.3031, 0.0125, 0.0277], ["O", 0.5052, 0.4798, 0.6882], ["Sc", 0.9204, 0.2995, 0.8232], ["Sc", 0.9338, 0.0483, 0.0368], ["Sc", 0.7779, 0.1041, 0.3017], ["O", 0.2996, 0.9533, 0.4212], ["O", 0.4631, 0.0834, 0.1182], ["O", 0.6066, 0.7842, 0.0356], ["Sc", 0.1611, 0.7903, 0.1329], ["Sc", 0.308, 0.1231, 0.5189], ["O", 0.1247, 0.6338, 0.9975], ["Sc", 0.0971, 0.6941, 0.6367], ["O", 0.0001, 0.5325, 0.2685], ["O", 0.5543, 0.8551, 0.5335], ["Sc", 0.9778, 0.5392, 0.0774], ["O", 0.8254, 0.4166, 0.4154], ["O", 0.2011, 0.746, 0.4955], ["O", 0.2438, 0.4885, 0.4093], ["O", 0.9269, 0.9528, 0.8757], ["Sc", 0.4087, 0.0124, 0.2817], ["Sc", 0.0825, 0.1375, 0.2568], ["O", 0.311, 0.1453, 0.9073], ["O", 0.3854, 0.4083, 0.207], ["O", 0.9865, 0.8697, 0.0934], ["Sc", 0.813, 0.5696, 0.8382], ["Sc", 0.6288, 0.0236, 0.5404], ["Sc", 0.2927, 0.5308, 0.0815], ["O", 0.2804, 0.294, 0.5653], ["O", 0.4248, 0.621, 0.522], ["O", 0.9087, 0.1907, 0.1913], ["Sc", 0.4928, 0.4462, 0.8581], ["Sc", 0.3094, 0.7767, 0.8729], ["O", 0.9166, 0.1596, 0.6945], ["O", 0.5466, 0.5974, 0.1955], ["O", 0.6246, 0.122, 0.6901], ["O", 0.0572, 0.2927, 0.3412], ["O", 0.5555, 0.9004, 0.2358], ["O", 0.1234, 0.1204, 0.0724], ["Sc", 0.5827, 0.8174, 0.8615], ["O", 0.7772, 0.1391, 0.4772], ["Sc", 0.2042, 0.2707, 0.9773], ["Ba", 0.1424, 0.0401, 0.7618], ["O", 0.4183, 0.9214, 0.9093], ["Sc", 0.4258, 0.5548, 0.3372], ["O", 0.1102, 0.3026, 0.8287], ["Sc", 0.7003, 0.6183, 0.0941], ["O", 0.4916, 0.1151, 0.4239], ["O", 0.8121, 0.4649, 0.1368], ["O", 0.5283, 0.2777, 0.8662], ["Sc", 0.562, 0.6493, 0.6379], ["O", 0.6555, 0.2376, 0.2651], ["O", 0.7819, 0.9988, 0.1419], ["Sc", 0.1269, 0.6295, 0.366], ["O", 0.7801, 0.9468, 0.6425], ["O", 0.8629, 0.6672, 0.9955], ["O", 0.4489, 0.7426, 0.3436], ["O", 0.1572, 0.7901, 0.7722], ["Sc", 0.0054, 0.7899, 0.9105], ["O", 0.7522, 0.9297, 0.3811], ["O", 0.9889, 0.6149, 0.5018], ["Ba", 0.6735, 0.3289, 0.5773], ["O", 0.0622, 0.7901, 0.297], ["O", 0.1474, 0.4008, 0.1088], ["Sc", 0.6376, 0.7926, 0.3719], ["O", 0.6473, 0.5205, 0.9377], ["O", 0.9798, 0.0121, 0.3395], ["O", 0.1137, 0.0763, 0.5306], ["Sc", 0.6115, 0.9683, 0.079], ["O", 0.7809, 0.7104, 0.2627], ["O", 0.701, 0.7115, 0.7547], ["Sc", 0.4821, 0.2708, 0.3156], ["O", 0.2618, 0.6433, 0.2227]]}, "run_times": ["r²SCAN and HSE06 on the channel's crystal in our DFT code (8 atoms): 8 s on 16 vCPUs (Intel Xeon).", "melt and quench of the insulator on the channel with PET-MAD, 10 runs (278 atoms): 634 to 1,672 s each on 16 vCPUs (AMD EPYC, Intel Xeon).", "r²SCAN relaxation of the stack in our DFT code, 10 runs (374 atoms): 178 to 445 s each on 16 vCPUs (AMD EPYC, Intel Xeon).", "melt, quench and vibrations of the glass with PET-MAD, on its energy's gradient, 6 runs (103 atoms): 3,689 to 4,053 s each on 4 vCPUs (AMD EPYC).", "r²SCAN relaxation of the glass in our DFT code, 6 runs (103 atoms): 90 to 482 s each on 16 vCPUs (AMD EPYC, Intel Xeon).", "levels of the glass in our DFT code, once with HSE06 and twice with dielectric-dependent PBE0, 6 runs (103 atoms): 260 to 535 s each on 16 vCPUs (AMD EPYC, Intel Xeon)."]}